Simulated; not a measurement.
{"material": "amorphous Hf₅₅Zr₄₅ oxide", "family": "amorphous high-κ oxides", "design": {"base": "Hf", "second": "Zr", "second_percent": 45, "third": null, "third_percent": 0, "fourth": null, "fourth_percent": 0, "nitrogen": 0}, "nominal_atomic_percent": {"Hf": 18.33, "O": 66.67, "Zr": 15.0}, "method": "One cell of this glass, which learned potentials quenched from the melt and DFT then relaxed. One cell's values scatter about the glass's. Springs kept the hot anions from pairing. So fast a quench leaves more disorder than a real glass has, and the composition may really crystallise or unmix. VASP then calculated the cells in r²SCAN+rVV10 at one k-point, without spin. A cell counts as relaxed if no force is over 0.15 eV/Å. A learned potential proposes how the ions follow a strain or a field, and directions in which it slides are pinned. That can leave one cell's modulus a fifth too high. The moduli are Voigt's averages, an upper bound. Neighbours are counted within 1.32 times the cation's usual distance to its three nearest anions, and their means are over the cations. The mean bond length averages each kind of bond's median. The formation energy is from the elements' crystals and molecules, whose runs had their own cutoff and k-meshes, with no correction. The electrons' responses are plain r²SCAN's. The spectrum is of independent electrons on a finer mesh, with the empty bands raised by HSE06's shift. Tauc's line is fitted where α is 30,000 to 200,000 per cm, and no gap is given where it ends well below the cells' lowest transitions. The index is at 633 nm, from ε∞ in a finite field, with that spectrum's dispersion.", "check_against_measurements": {"summary": "Against measurements on dense films and bulk glasses of oxides and oxynitrides, this method's mean error, and its root-mean-square error in a change, were: density 1% low and 5% (45 cases); Young's modulus 18% low and 21% (29 cases); index 1% high and 3% (34 cases); dielectric constant κ 3% low and 37% (76 cases); Tauc gap 13% low and 23% (31 cases, and 1 with no value). Over amorphous materials of all sorts, they were 1% high and 2% for 50 bond lengths, and 1% high and 13% for 53 coordination numbers. No formation energy or thermal conductivity was compared.", "properties": {"density": {"bar": "met", "least_change_taken_as_resolved": "12%"}, "Young's modulus": {"bar": "missed, with an error in a change of 21% (23% among films), against a bar of 11% and 64% for predicting no change", "least_change_taken_as_resolved": "26%"}, "refractive index": {"bar": "missed, with an error in a change of 4.1% among films, against a bar of 3.5% and 19% for predicting no change", "least_change_taken_as_resolved": "7%"}, "dielectric constant κ": {"bar": "missed, with an error in a change of 37% (45% among films), against a bar of 15% and 90% for predicting no change", "least_change_taken_as_resolved": "57%"}, "Tauc gap": {"bar": "missed, with an error in a change of 23%, against a bar of 9% and 39% for predicting no change", "least_change_taken_as_resolved": "26%"}, "mean bond length": {"bar": "missed, with an error in a change of 2.7% among films, against a bar of 2% and 22% for predicting no change", "least_change_taken_as_resolved": "4%"}, "mean coordination number": {"bar": "missed, with an error in a change of 13% (15% among films), against a bar of 10% and 69% for predicting no change", "least_change_taken_as_resolved": "17%"}}}, "known_limit": "In the comparison with measurements, five of nine films with much La or Zr had a calculated κ of 1.6 to 1.8 times the measured one, though two of LaLuO₃ had a third too little. So a rise in κ that comes from adding either may not be real.", "atoms_in_the_cell": {"Hf": 18, "O": 66, "Zr": 15}, "density_g_per_cm3": 7.279, "youngs_modulus_gpa": 129.776, "mean_coordination": 6.333, "mean_bond_length_angstrom": 2.103, "formation_energy_ev_per_atom": -3.69, "static_dielectric_constant": 17.887, "refractive_index": 2.087, "tauc_gap_ev": 5.232, "bulk_modulus_gpa": 117.429, "shear_modulus_gpa": 49.314, "electronic_dielectric_constant": 4.22, "hse06_gap_between_levels_at_gamma_ev": 4.973, "failures": [], "structure_from_the_learned_potential": {"cubic_cell_side_angstrom": 10.884, "positions_angstrom": {"Hf": [[7.054, 0.409, 3.272], [8.182, 8.009, 2.566], [4.911, 0.156, 0.936], [3.043, 5.982, 3.62], [0.813, 3.759, 3.278], [7.541, 5.032, 1.392], [6.252, 5.88, 4.316], [2.471, 0.552, 8.86], [4.147, 7.351, 6.378], [10.38, 9.208, 7.676], [2.155, 3.033, 0.435], [1.635, 0.253, 1.772], [8.241, 3.137, 4.691], [5.406, 1.432, 6.078], [8.944, 6.274, 6.375], [1.197, 5.729, 6.472], [10.012, 9.77, 10.811], [5.358, 9.566, 8.471]], "O": [[8.948, 6.078, 2.427], [6.299, 9.966, 1.895], [0.912, 9.505, 0.847], [7.749, 7.307, 4.912], [2.804, 3.882, 2.361], [7.022, 2.548, 6.907], [3.556, 8.718, 7.856], [4.38, 10.756, 9.845], [9.114, 2.424, 9.121], [2.329, 8.107, 3.15], [9.911, 8.2, 9.469], [0.257, 4.256, 1.246], [9.564, 2.119, 6.428], [3.652, 0.791, 7.066], [8.964, 10.53, 6.372], [2.003, 4.433, 4.934], [8.857, 1.28, 3.873], [9.533, 10.647, 8.916], [8.582, 8.575, 0.694], [6.477, 0.151, 7.595], [5.773, 8.56, 6.683], [7.658, 4.828, 5.739], [1.563, 0.934, 10.684], [4.632, 7.205, 4.433], [3.78, 7.698, 10.357], [9.901, 3.89, 4.036], [3.378, 9.996, 1.625], [3.9, 1.941, 4.623], [3.471, 1.642, 1.485], [9.533, 0.611, 0.744], [0.577, 3.237, 9.87], [5.453, 4.305, 1.267], [6.392, 2.152, 4.361], [0.323, 9.574, 5.797], [5.984, 1.582, 1.911], [8.237, 9.611, 3.839], [0.617, 7.354, 7.67], [1.769, 3.87, 7.364], [4.508, 3.268, 6.996], [6.681, 6.304, 10.862], [0.975, 1.98, 4.733], [3.715, 6.487, 1.778], [1.286, 9.67, 8.852], [2.308, 7.068, 5.395], [4.624, 4.684, 4.014], [6.695, 8.628, 9.419], [3.194, 2.398, 9.507], [6.128, 10.646, 4.966], [7.859, 5.767, 8.165], [1.146, 1.418, 7.524], [10.284, 4.856, 7.126], [10.305, 8.042, 2.66], [1.231, 7.117, 10.884], [8.325, 3.273, 0.982], [0.606, 10.464, 3.427], [2.992, 4.756, 10.493], [9.174, 5.774, 10.815], [10.588, 6.72, 5.311], [6.565, 6.783, 2.544], [0.749, 2.091, 1.918], [1.048, 5.872, 2.996], [5.282, 4.842, 9.123], [5.436, 5.831, 6.436], [7.164, 4.272, 3.317], [8.681, 8.114, 7.196], [2.913, 6.148, 7.793]], "Zr": [[8.355, 1.071, 7.777], [7.454, 9.197, 5.739], [2.493, 2.374, 5.985], [8.143, 7.184, 9.676], [4.738, 3.033, 2.81], [4.734, 5.836, 0.14], [3.453, 4.146, 8.582], [0.653, 8.245, 4.175], [2.082, 7.746, 9.013], [10.65, 6.224, 1.289], [10.76, 3.06, 7.996], [6.407, 4.472, 7.491], [10.456, 0.5, 4.913], [2.63, 8.119, 1.176], [9.925, 2.512, 0.315]]}}, "structure_relaxed_by_dft": {"cubic_cell_side_angstrom": 10.874, "positions_angstrom": {"Hf": [[7.055, 0.417, 3.277], [8.149, 8.02, 2.57], [4.922, 0.136, 0.932], [3.037, 5.973, 3.611], [0.81, 3.754, 3.268], [7.533, 5.026, 1.386], [6.242, 5.872, 4.313], [2.474, 0.547, 8.849], [4.136, 7.35, 6.364], [10.381, 9.206, 7.668], [2.16, 3.028, 0.426], [1.651, 0.254, 1.764], [8.237, 3.144, 4.691], [5.399, 1.43, 6.071], [8.932, 6.272, 6.364], [1.187, 5.721, 6.455], [10.015, 9.745, 10.802], [5.353, 9.541, 8.466]], "O": [[8.926, 6.089, 2.423], [6.325, 9.938, 1.904], [0.925, 9.488, 0.859], [7.731, 7.307, 4.904], [2.79, 3.88, 2.358], [7.008, 2.538, 6.903], [3.547, 8.708, 7.856], [4.38, 10.753, 9.83], [9.1, 2.423, 9.13], [2.339, 8.101, 3.149], [9.924, 8.183, 9.457], [0.217, 4.252, 1.262], [9.551, 2.135, 6.433], [3.648, 0.794, 7.051], [8.965, 10.534, 6.372], [2.0, 4.436, 4.927], [8.851, 1.299, 3.862], [9.532, 10.635, 8.917], [8.584, 8.538, 0.684], [6.463, 0.144, 7.596], [5.771, 8.547, 6.68], [7.638, 4.824, 5.739], [1.575, 0.91, 10.668], [4.624, 7.197, 4.42], [3.791, 7.704, 10.345], [9.901, 3.911, 4.063], [3.396, 9.984, 1.64], [3.893, 1.92, 4.605], [3.477, 1.635, 1.47], [9.542, 0.593, 0.756], [0.581, 3.215, 9.876], [5.453, 4.302, 1.274], [6.381, 2.165, 4.354], [0.325, 9.564, 5.786], [5.974, 1.565, 1.914], [8.247, 9.621, 3.852], [0.615, 7.358, 7.646], [1.749, 3.871, 7.36], [4.489, 3.274, 6.967], [6.673, 6.297, 10.843], [0.973, 1.987, 4.714], [3.706, 6.472, 1.772], [1.286, 9.661, 8.847], [2.298, 7.063, 5.384], [4.62, 4.675, 4.009], [6.717, 8.638, 9.413], [3.19, 2.393, 9.485], [6.129, 10.643, 4.968], [7.842, 5.776, 8.15], [1.147, 1.418, 7.518], [10.268, 4.864, 7.134], [10.277, 8.056, 2.66], [1.24, 7.097, 0.006], [8.283, 3.244, 0.982], [0.617, 10.459, 3.422], [2.978, 4.756, 10.476], [9.162, 5.746, 10.806], [10.575, 6.707, 5.296], [6.548, 6.776, 2.536], [0.761, 2.092, 1.9], [1.04, 5.881, 2.99], [5.271, 4.838, 9.115], [5.421, 5.831, 6.432], [7.177, 4.281, 3.317], [8.689, 8.114, 7.176], [2.903, 6.141, 7.775]], "Zr": [[8.344, 1.068, 7.783], [7.455, 9.193, 5.747], [2.49, 2.371, 5.974], [8.144, 7.175, 9.677], [4.725, 3.018, 2.81], [4.728, 5.827, 0.14], [3.439, 4.147, 8.566], [0.655, 8.228, 4.169], [2.069, 7.728, 9.004], [10.626, 6.234, 1.294], [10.741, 3.062, 7.994], [6.401, 4.466, 7.485], [10.449, 0.495, 4.897], [2.64, 8.115, 1.179], [9.906, 2.511, 0.329]]}}, "run_times": ["melt and quench on the learned potential PET-MAD-S 1.6, 6 runs (99 to 102 atoms): 3,356 to 3,917 s each on 4 vCPUs (Intel Xeon).", "r²SCAN+rVV10 relaxation in VASP, 6 runs (99 to 102 atoms): 248 to 521 s each on 16 vCPUs (AMD EPYC, Intel Xeon).", "r²SCAN response to a field in VASP, 4 runs (99 to 102 atoms): 916 to 1,158 s each on 16 vCPUs (Intel Xeon).", "r²SCAN+rVV10 force constants in VASP, 4 runs (99 to 102 atoms): 535 to 755 s each on 16 vCPUs (AMD EPYC, Intel Xeon).", "r²SCAN+rVV10 elastic constants in VASP, 5 runs (99 to 102 atoms): 975 to 1,605 s each on 16 vCPUs (AMD EPYC, Intel Xeon).", "HSE06 levels in VASP, 4 runs (99 to 102 atoms): 173 to 360 s each on 16 vCPUs (AMD EPYC, Intel Xeon).", "r²SCAN optical spectrum in VASP, 4 runs (99 to 102 atoms): 589 to 939 s each on 16 vCPUs (AMD EPYC, Intel Xeon).", "r²SCAN+rVV10 elastic constants in VASP, with no result: 1,509 s on 16 vCPUs (AMD EPYC)."]}